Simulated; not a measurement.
{"formula": "C12H16N3O2", "space_group": "C2/c", "property": "relaxed structure and formation energy", "method": {"name": "r²SCAN+rVV10", "program": "dft", "known_error": "On molecular and organic crystals with hydrogen in our tests, none with a Hubbard U, it put 14 formation energies 0.1 eV per atom below their measured enthalpies, and made volumes 5% too small, on average. Its competing phases and elements may have used any of our builds. Put on one zero, their energies agreed within 0.13 meV per atom in nine of ten, but about one magnetic run in fifty ended in another state."}, "notes": ["The hull is built from a list of measured and predicted phases of these elements, in the same method. Most of those were relaxed by a learned potential and then loosely by DFT, which in a few left the potential's cell as it was.", "The formation energy leaves out zero-point energy, which matters with so much hydrogen.", "The cohesive energy is relative to free atoms, and not to free molecules.", "An organic compound can lie far above the hull and still keep, since its bonds change only over high barriers.", "The groups are judged by their atoms' distances, and leave out bonds to metals.", "A label such as C1 counts that element's sites, in the structure's order.", "The formation energy is relative to graphite, H₂ molecules, O₂ molecules and N₂ molecules.", "Our list of phases has no other structure of this formula, so none was compared.", "r²SCAN+rVV10 can choose the wrong magnetic order, or give one to a crystal that really has none."], "caution": "Some of these results are doubtful; see the notes after them.", "values": {"formation_energy_eV_per_atom": -0.081, "energy_above_hull_meV_per_atom": 279, "cohesive_energy_eV_per_atom": 4.63, "band_gap_eV": 1.36, "gap_is_direct": false, "least_direct_gap_eV": 1.88, "density_g_per_cm3": 1.39, "volume_Å3_per_atom": 8.5, "magnetic_order": "ferromagnetic", "kind_of_order_is_decided_in_this_method": false, "net_moment_μB_per_formula_unit": 1.0, "covalent_groups_of_non_metals_per_formula_unit": {"C12H16N3O2": 1}, "dimensions_of_bonding": 0, "is_polar": false, "nearest_neighbours_Å": {"C–H": 1.08, "O–N": 1.27, "C–N": 1.34, "C–C": 1.39}, "neighbours": {"C1": "2 N at 1.35 Å and 1 C at 1.45 Å", "C2": "3 C (2 at 1.40 and 1 at 1.45 Å)", "C3": "1 H at 1.09 Å, 1 N at 1.34 Å and 1 C at 1.39 Å (N–C–C 124°)", "C4": "1 H at 1.08 Å and 2 C at 1.39 and 1.40 Å (C–C–C 119°)", "C5": "1 N at 1.51 Å and 3 C (2 at 1.52 and 1 at 1.56 Å)", "C6 and C7": "3 H at 1.09 Å and 1 C at 1.52 Å", "H1, H2, H3, H4, H5, H6, H7 and H8": "1 C at 1.08 to 1.09 Å", "O": "1 N at 1.27 Å", "N1": "2 C at 1.34 Å (117° apart)", "N2": "1 O at 1.27 Å and 2 C at 1.35 and 1.51 Å"}, "lowest_mixture_of_other_formulas": [{"formula": "NH3·H2O", "space_group": "Pbca", "share_of_atoms": 0.424, "formation_energy_eV_per_atom": -0.675}, {"formula": "C", "share_of_atoms": 0.341}, {"formula": "NH3", "space_group": "P2_13", "share_of_atoms": 0.121, "formation_energy_eV_per_atom": -0.365, "structure_is_from": "the Materials Project"}, {"formula": "CH4", "space_group": "I-43m", "share_of_atoms": 0.114, "formation_energy_eV_per_atom": -0.258, "structure_is_from": "the Materials Project"}], "energy_above_that_mixture_meV_per_atom": 279}, "structure": {"cell": {"a": 10.855, "b": 10.265, "c": 10.494, "beta": 106.37}, "sites": [["C", "4e", 0, 0.1274, 0.25], ["C", "4e", 0, 0.269, 0.25], ["C", "8f", 0.0601, 0.4743, 0.358], ["C", "8f", 0.0644, 0.3394, 0.3634], ["C", "8f", 0.0683, 0.0917, 0.8009], ["C", "8f", 0.0764, 0.16, 0.9316], ["C", "8f", 0.176, 0.1397, 0.7458], ["H", "8f", 0.0077, 0.1207, 0.9796], ["H", "8f", 0.0563, 0.2632, 0.912], ["H", "8f", 0.11, 0.4709, 0.9459], ["H", "8f", 0.1185, 0.2914, 0.4532], ["H", "8f", 0.1729, 0.1485, 0.9984], ["H", "8f", 0.1654, 0.244, 0.7253], ["H", "8f", 0.1781, 0.0893, 0.655], ["H", "8f", 0.2324, 0.3773, 0.1797], ["O", "8f", 0.1924, 0.0898, 0.415], ["N", "4e", 0, 0.5427, 0.25], ["N", "8f", 0.0915, 0.0514, 0.3293]], "relaxed_in": "r²SCAN+rVV10", "before_relaxation": {"source": "a measured one from the Crystallography Open Database", "space_group": "C2/c", "cell": {"a": 11.092, "b": 10.389, "c": 10.871, "beta": 107.63}, "sites": [["C", "4e", 0, 0.1251, 0.25], ["C", "4e", 0, 0.2659, 0.25], ["C", "8f", 0.0606, 0.4683, 0.3548], ["C", "8f", 0.065, 0.3353, 0.36], ["C", "8f", 0.0669, 0.0912, 0.8004], ["C", "8f", 0.0763, 0.1606, 0.9262], ["C", "8f", 0.1737, 0.1356, 0.7491], ["H", "8f", 0.0083, 0.1322, 0.9586], ["H", "8f", 0.0694, 0.2527, 0.9109], ["H", "8f", 0.1032, 0.486, 0.9301], ["H", "8f", 0.1108, 0.2926, 0.4361], ["H", "8f", 0.157, 0.1412, 0.9892], ["H", "8f", 0.1669, 0.2277, 0.7337], ["H", "8f", 0.1675, 0.0912, 0.6689], ["H", "8f", 0.2455, 0.3837, 0.188], ["O", "8f", 0.186, 0.0877, 0.4187], ["N", "4e", 0, 0.5363, 0.25], ["N", "8f", 0.0881, 0.0497, 0.3299]]}}, "measured": ["Measured at 223 K: a = 11.092 Å, b = 10.389 Å, c = 10.871 Å and β = 107.63° (Acta Crystallographica E, 2003; COD 2202691). The relaxed volume is 6.0% smaller. In the measured cell, the relaxed fractional coordinates put every atom but H within 0.10 Å of its measured place, and every H within 0.26 Å. A measured place of H is often rough, above all where it was found with X-rays, which hardly see H and put it too near the atom that it is bonded to."], "notes_on_the_results": {"notes": ["DFT reaches this structure both by itself and after a learned potential has taken the relaxation's first steps. No distortion of lower symmetry was looked for, except any that an order of spins or orbitals brings, so the crystal may be unstable against one.", "Its volume ends 6% smaller than in the measured structure from which it began. The calculation leaves out thermal and zero-point expansion.", "The strongest bonds, judged by their lengths, form separate C₁₂H₁₆O₂N₃ groups, and the shortest contact between those is H–H at 2.21 Å. Between atoms other than H it is C–O at 3.07 Å.", "The magnetic order is undecided, since the lowest states are too close to rank with confidence.", "The band gap runs from the top of the valence bands at Γ in the majority spin to the bottom of the conduction bands at the zone-boundary point k = (1, 0, 0) in the other. The least direct gap within one spin lies at Γ. Here k is in the reciprocal axes of the conventional cell.", "Where a spin is spread over several atoms, as here, the gap in r²SCAN+rVV10 was typically about half of HSE06's in our tests."]}, "run_times": {"relaxation_and_ground_state": ["The learned potential PET-MAD, first guess at the structure, which DFT may not use (66 atoms): 30 s on 4 vCPUs (AMD EPYC).", "r²SCAN+rVV10 single point, 16 runs: from 6 s (66 atoms, 12 k-points, light settings) to 16 s (132 atoms, 6 k-points, spin-polarised, light settings) on 16 vCPUs, summing to 3.2 min.", "r²SCAN+rVV10 relaxation, 4 runs (66 atoms, spin-polarised): from 22 s (12 k-points, 8 steps) to 48 s (75 k-points, 2 steps) on 16 vCPUs, summing to 2.5 min.", "r²SCAN+rVV10 single point with band energies, 2 runs (66 atoms, 75 k-points, spin-polarised): 30 s (bands at 18 k-points) and 37 s (bands at 46 k-points) on 16 vCPUs (AMD EPYC).", "Together these used 1.9 vCPU-hours."]}}